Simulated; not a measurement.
{"formula": "Sr7GeN6", "space_group": "Pbcn", "property": "point defect", "of": {"defect": "Li on Sr's site", "site": ["Sr", "8d", 0.0383, 0.2367, 0.5211]}, "method": {"name": "DD-RSH-CAM supercell at one k-point, with the atoms held where r²SCAN left them after a search in PBEsol, and corrected for its size", "program": "VASP 6.6.1, with our DFT code for the band gap and the permittivities, and pydefect 0.10.1 for the correction", "known_error": "Four deep acceptors' levels were 0.4 to 1.2 eV deeper than measured."}, "notes": ["Only the nearest neighbours are listed, so longer bonds may be left out.", "The remaining notes are on the crystal's structure and ground state.", "The gap in r²SCAN is typically 20 to 30% too narrow, by our tests."], "caution": "Some of these results are doubtful; see the notes after them.", "structure": {"cell": {"a": 11.555, "b": 6.565, "c": 13.832}, "sites": [["Sr", "4c", 0, 0.0624, 0.25], ["Sr", "8d", 0.0383, 0.2367, 0.5211], ["Sr", "8d", 0.205, 0.3914, 0.1228], ["Sr", "8d", 0.2253, 0.3555, 0.8741], ["Ge", "4c", 0, 0.5725, 0.25], ["N", "8d", 0.0448, 0.4043, 0.3559], ["N", "8d", 0.1264, 0.2572, 0.7091], ["N", "8d", 0.1661, 0.0945, 0.9975]], "relaxed_in": "r²SCAN", "starting_structure": "a measured one from the Crystallography Open Database"}, "values": {"host_band_gap_eV": 2.51, "stable_charges": null, "transition_levels": [{"charges": "+2/0", "above_valence_band_eV": null, "below_conduction_band_eV": null}, {"charges": "0/-1", "above_valence_band_eV": 0.98, "below_conduction_band_eV": 1.53}]}, "ground_state": {"method": "r²SCAN", "program": "our DFT code", "energy_above_hull_meV_per_atom": 0, "magnetic_order": "none"}, "notes_on_the_results": {"notes": ["Charges from +3 to −1 were calculated, in a supercell of 112 atoms whose images lie 13.1 Å apart. There, at one mean-value k-point, away from Γ, VASP relaxed 16 defect structures with PBEsol, and then, with r²SCAN, the best at each charge that the defect held. A relaxation stops, often at its first step in the second functional, once it is predicted to gain under 4 meV more in the first or 8 meV in the second, and that gain is counted. One that runs out of steps may have up to 50 meV left. The size correction (after Kumagai and Oba) uses a static permittivity of 17 to 20 by axis. Of three sites it is on the one that is lowest at a charge of −1, by 0.14 and 0.15 eV in PBEsol. Its other charges were started only there, and on another site its levels may differ. Of the four sites that Sr has, only three were calculated.", "VASP then ran DD-RSH-CAM on five of the defect's structures and on the perfect cell, with the atoms held. Those are the states that were stable in r²SCAN or might become so, and the hybrid hasn't tested any other charge. The valence-band top is the perfect cell's highest level, moved by r²SCAN's step from its k-point to the true top, and the gap of 2.5 eV is DD-RSH-CAM's by our DFT code. DD-RSH-CAM's share of exact exchange falls from 100% at short range to 17% at long range, which is the inverse of the crystal's electronic permittivity, and is half way between at 0.4 Å.", "At a charge of +1 it was run only without spin, between two states that have spin. So a lower state there may have been missed, and the level that skips it isn't settled.", "As the Fermi level rises through the gap, the defect's charge seems to go from +2 to 0, then −1. (+2/0) isn't settled, and came out 0.38 eV above the valence-band top and 2.13 eV below the conduction-band bottom. It takes more than one electron at once (negative U), and there the charge +1 lies 0.50 eV higher. (0/−1) lies 0.98 eV above the valence-band top and 1.53 eV below the conduction-band bottom.", "Counting from the valence-band top, the study from r²SCAN's energies, in HSE06's gap of 2.2 eV, has (0/−1) at 0.48 eV. That puts (0/−1) 1.67 eV below HSE06's conduction-band bottom. That study's energy at a charge of 0 isn't plain r²SCAN's, whose self-interaction tends to spread a carrier. The trapped hole's energy is taken from its orbital, as calculated in the same structure without that carrier.", "At a charge of −1, it has 3 N at 2.06 to 2.76 Å, where Sr had 5 N at 2.54 to 3.06 Å (of which 2 N are now 3.64 to 3.78 Å away), and lies 0.7 Å off the site. At a charge of 0, with one unpaired electron and 78% of the atoms' spin on one N, it has 3 N at 2.01 to 2.62 Å, where Sr had 5 N at 2.54 to 3.06 Å (of which 2 N are now 3.60 to 3.83 Å away), and lies 0.7 Å off the site. At a charge of +2, with one unpaired electron and 86% of the atoms' spin on two N, it has 3 N at 2.23 to 2.60 Å, where Sr had 5 N at 2.54 to 3.06 Å (of which 2 N are now 3.69 to 3.81 Å away), and lies 0.6 Å off the site, and one N atom has moved 1.3 Å off its site, and two N have formed a bond of 1.46 Å.", "At a charge of +2, DD-RSH-CAM leaves a force of 1.0 eV/Å, net of any in the perfect cell, on an atom, so that state might gain up to some tenths of an eV by relaxing. With self-interaction taken out, the study in r²SCAN traps a hole 0.48 eV from the valence-band top, at a charge of 0. Methods can differ by half an eV or more on such a carrier, even on one structure.", "No starting structure put a second hole into the first one's distortion, so a state with two may lie lower than any here, which would deepen its level or add one."]}, "run_times": {"this_property": ["Our DFT code, r²SCAN DFPT permittivity and Born charges with their ground state (56 atoms, 16 k-points, further k-points of its own for the field's response): 2.4 min on 16 vCPUs (AMD EPYC).", "Our DFT code, RPA@r²SCAN dielectric matrix at one q-point with its ground state (56 atoms, 2 k-points, 4,378 empty bands, 100 eV screening cutoff): 16 min on 16 vCPUs (AMD EPYC).", "Our DFT code, DD-RSH-CAM single point (56 atoms, 6 k-points): 4.8 min on 32 vCPUs (AMD EPYC).", "Our DFT code, DD-RSH-CAM's screened stand-in single point with band energies (56 atoms, 6 k-points, bands at 1 k-point): 5.7 min on 32 vCPUs (AMD EPYC).", "Our DFT code, r²SCAN single point (56 atoms, 8 k-points): 30 s on 4 vCPUs (AMD EPYC).", "Our DFT code, HSE06 single point with band energies (56 atoms, 6 k-points, bands at 1 k-point): 3.9 min on 32 vCPUs (AMD EPYC).", "Our DFT code, r²SCAN single point with band energies (56 atoms, 45 k-points, bands at 4 k-points): 21 s on 16 vCPUs (AMD EPYC).", "Our DFT code, r²SCAN DFPT Γ-point phonons, permittivity and Born charges with their ground state (56 atoms, 16 k-points, further k-points of its own for the field's response): 6.5 min on 16 vCPUs (AMD EPYC).", "pydefect, finite-size charge corrections, 26 runs: 2 to 6 s each on 4 vCPUs (AMD EPYC), summing to 69 s.", "Its runs, timed or not, include those on the perfect crystal, and the semilocal search for the defect's structures."]}}